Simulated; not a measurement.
{"formula": "Pd", "space_group": "R-3m", "property": "optical response and colour of a metal", "method": {"name": "r²SCAN", "program": "dft", "known_error": "In our tests on 21 metals, its reflectance near 633 nm missed the measured one by 4 percentage points in the median, but by 19 to 28 in copper, TiN and AuAl₂, and in an earlier test by 38 in VN."}, "notes": ["The spectrum is that of independent particles, without local fields or spin–orbit coupling. The free electrons' damping isn't calculated, but taken as 0.1 eV. The transitions between bands are smeared by 0.1 eV, and their lifetimes, which would smooth peaks and dips, are left out.", "A reflectance is a flat surface's at normal incidence, and the colour is that of its mirror reflection in daylight. They and ε are means over polarisations. The film is free-standing and has that mean ε, and the sunlight is AM1.5G. The sphere is far smaller than the wavelength, and a value for a range is a mean over photon energy.", "These are the figures of the magnetic order that is given, and can change much with that order. The plasma energy and colour can be far off if the moments are false.", "The lowest plasmon is taken as the first energy at which ε₁ rises through zero with an ε₂ under 2, or under 5 if that zero is sharp. The strongest peak of energy loss can lie far higher."], "caution": "The crystal's structure or ground state is in some doubt; see the notes after the results.", "structure": {"cell": {"a": 2.757, "c": 20.512}, "sites": [["Pd", "3a", 0, 0, 0], ["Pd", "6c", 0, 0, 0.2225]], "relaxed_in": "r²SCAN", "starting_structure": "a calculated one from the Alexandria database"}, "values": {"unscreened_plasma_energy_of_free_electrons_eV": 6.16, "least_unscreened_plasma_energy_over_polarisations_eV": 5.52, "polarisation_of_plasmon_and_onset": "across c", "lowest_plasmon_eV": 7.89, "interband_onset_eV": null, "reflectance_percent": {"450 nm": 67, "550 nm": 68, "633 nm": 70, "650 nm": 71}, "permittivity_at_633_nm": {"ε1": -15, "ε2": 20}, "interband_ε2": {"0.5 eV": 105, "0.75 eV": 57, "1 eV": 42, "1.25 eV": 32, "1.5 eV": 27, "2 eV": 19, "3 eV": 10, "5 eV": 5.3}, "plasmonic_quality_−ε1/ε2_at_633_nm": 0.74, "colour_CIELAB": {"L*": 86, "a*": 1, "b*": 1, "C*": 1}, "sunlight_absorbed_by_an_opaque_piece_percent": 26, "daylight_through_a_10_nm_film_percent": 21, "width_of_hyperbolic_range_eV": 0.0, "absorption_of_a_small_sphere_in_water_um2_per_um3": {"400 to 700 nm": 15, "700 to 1350 nm": 3.2}, "mean_interband_ε2_from_800_to_2500_nm": 47}, "measured": ["Measured on Pd (Fm-3m): plasma energy 5.5 eV.", "Measured on Pd (Fm-3m): plasma energy 5.67 eV (from infrared Drude fit, optical)."], "ground_state": {"method": "r²SCAN", "program": "dft", "energy_above_hull_meV_per_atom": 19, "magnetic_order": "ferromagnetic"}, "notes_on_the_results": {"notes": ["The free electrons' plasma energy is 6.16 eV (6.5 across c and 5.5 along c). The plasmon is given for light polarised across c, where the crystal conducts best. With the transitions between bands, the lowest plasmon lies at 7.89 eV, where that polarisation's ε₁ rises through zero and ε₂, with the free electrons' part, is 1.4. By axis, the lowest plasmons are: 7.89 eV across c and 7.91 eV along c.", "For light polarised across c, the ε₂ of the transitions between bands is already over 1 at 0.3 eV, the lowest energy that is looked at, so no onset is given. A clear window, in which it stays under 1 just above the plasmon, is looked for only where the plasmon lies under 5 eV.", "At 633 nm, depending on the polarisation, it reflects 71% across c and 68% along c, a contrast of 4 points by the unrounded values.", "The absorption of a small sphere of it in water has no strong, clear peak between 0.5 and 5 eV, but rises to 100 μm² per μm³ by 5 eV. The sphere's plasmon needs ε₁ near −3.5 and a small ε₂.", "The remaining notes are on the crystal's structure and ground state.", "Another structure of this formula, a measured one (COD 9008478) in space group Fm-3m, lies 18 meV per atom below the crystal.", "DFT often gives a metal weak moments that the real one lacks, so this one's may not be real."]}, "run_times": {"this_property": ["r²SCAN single point with independent-particle optics (3 atoms, 5,776 k-points, 30 empty bands, spin-polarised): 8.4 min on 16 vCPUs (AMD EPYC)."]}}